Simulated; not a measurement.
{"formula": "Sc2Pd5Si3", "space_group": "Cmc2_1", "property": "Bader charges", "method": {"name": "r²SCAN, with Bader's analysis of the density", "program": "our DFT code", "known_error": "In our tests on over 100 crystals, our DFT code's and VASP's mean charges of an element differed by 0.01 e in the median, and by about 0.3 e at most, in perchlorates, where our DFT code's match a calculation with all the electrons."}, "notes": ["Sites are numbered by element in the order of the structure's list, and are given only where an element's atoms differ by 0.05 e or more.", "A Bader charge is not an oxidation state: in a salt it's usually smaller, and in an alloy it also counts how the atoms share the space.", "Our own script averages the atoms' charges, and gives any maximum of the density on a bond between two like atoms of a non-metal or metalloid to those atoms.", "Electrons between the atoms, as in an electride, count as an atom's unless the density has a maximum there."], "values": {"mean_charges_e": {"Sc": 1.64, "Pd": -0.83, "Si": 0.28}, "charges_of_unlike_sites_e": {"Pd1": -0.99, "Pd2": -0.57, "Pd3": -1.13, "Pd4": -0.54, "Pd5": -0.91, "Si1": 0.2, "Si2": 0.65, "Si3": 0.0}, "mean_basin_volumes_Å3": {"Sc": 10.7, "Pd": 18.7, "Si": 13.7}}, "structure": {"cell": {"a": 4.077, "b": 23.311, "c": 6.577}, "sites": [["Sc", "4a", 0, 0.0217, 0], ["Sc", "4a", 0, 0.3256, 0.0243], ["Pd", "4a", 0, 0.0948, 0.613], ["Pd", "4a", 0, 0.2011, 0.8396], ["Pd", "4a", 0, 0.2176, 0.2587], ["Pd", "4a", 0, 0.3759, 0.4954], ["Pd", "4a", 0, 0.4462, 0.8377], ["Si", "4a", 0, 0.1147, 0.2467], ["Si", "4a", 0, 0.2709, 0.5596], ["Si", "4a", 0, 0.4515, 0.2165]], "relaxed_in": "r²SCAN", "starting_structure": "a calculated one from the Alexandria database"}, "ground_state": {"method": "r²SCAN", "program": "our DFT code", "energy_above_hull_meV_per_atom": 56, "magnetic_order": "none"}, "run_times": {"this_property": ["Our DFT code, r²SCAN single point with Bader charges (20 atoms, 336 k-points): 62 s on 16 vCPUs (Intel Xeon)."]}}